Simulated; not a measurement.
{"formula": "Ge3N4", "space_group": "P6_3/m", "property": "vacancy", "of": {"defect": "Ge vacancy", "charge": 0}, "method": {"name": "r²SCAN supercell, relaxed in a fixed cell", "program": "our DFT code", "known_error": "In 25 pure metals the vacancy's energy was 0.3 eV from the measured one on average and up to 1.1 eV off, and five vacancies other than O's in compounds with a gap were 0.2 to 1.1 eV too low; no alloy or metallic compound was checked, and of magnetic compounds only two oxides, whose O vacancies were 0.3 and 0.9 eV too high."}, "notes": ["It is in a supercell of 84 atoms that repeats every 10.1 Å.", "In the compound the chemical potential of Ge is at most its element's, and wherever it is lower, the vacancy costs less by as much.", "Only the neutral defect was calculated, though in a crystal with a gap a charged one may cost less.", "The remaining notes are on the crystal's structure and ground state.", "The gap in r²SCAN is typically 20 to 30% too narrow, by our tests."], "caution": "Some of these results are doubtful; see the notes after them.", "values": {"formation_energy_with_its_atom_put_in_its_element_eV": 7.29, "element_as": "Ge (space group Fd-3m)", "change_of_net_moment_muB": 0.0, "is_lower_by_another_search": true}, "structure": {"cell": {"a": 8.044, "c": 3.08}, "sites": [["Ge", "6h", 0.1714, 0.4063, 0.25], ["N", "2c", "1/3", "2/3", 0.25], ["N", "6h", 0.3306, 0.3028, 0.25]], "relaxed_in": "r²SCAN", "starting_structure": "a calculated one from the Materials Project"}, "ground_state": {"method": "r²SCAN", "program": "our DFT code", "energy_above_hull_meV_per_atom": 0, "magnetic_order": "none"}, "notes_on_the_results": {"notes": ["With no atom moved, it would take 11.07 eV in a run without spin, and perhaps far less with spin.", "Relaxing moves the nearest atoms: 4 N by 0.01 to 0.66 Å inwards. That counts only the distance from the site, and the whole move is up to 2.35 Å. The distances that shorten by 0.4 Å or more, to under 3.6 Å, are 2 N–N from 3.05 to 1.31 Å, 1 Ge–Ge from 3.23 to 2.71 Å, 1 Ge–N from 3.81 to 2.56 Å, 1 Ge–N from 3.59 to 2.73 Å, 1 Ge–N from 4.73 to 2.82 Å, 1 Ge–N from 4.46 to 3.02 Å and 8 more, which may include new bonds.", "The crystal's gap in r²SCAN is 2.67 eV, and the vacancy leaves 2.0 empty states in it, about 1.9 eV above the valence band. Its filled levels lie up to about 0.3 eV above the valence band.", "A learned potential (PET-OMat) gave DFT its first guess. It also pushed the atoms around this vacancy to look for other minima, and the lowest that it reached in that way led DFT to the form that counts. Such a search can miss a still lower one. Six further starting structures for DFT had a new bond or two between the vacancy's anions. Those gave no clearly lower form. Also relaxed: the same site from a starting structure with bonded anions, 0.19 eV higher (its largest move is N's 2.07 Å, its shortest new contact is N–N at 1.30 Å and its highest filled level lies about 0.3 eV above the valence band); the same site from a starting structure with bonded anions, 1.02 eV higher (its largest move is N's 2.03 Å, its shortest new contact is N–N at 1.12 Å and its highest filled level lies about 0.8 eV above the valence band); the same site from a starting structure with bonded anions, 1.51 eV higher (its largest move is N's 1.46 Å, its shortest new contact is N–N at 1.22 Å and its highest filled level lies about 0.6 eV above the valence band); the same site from a starting structure with bonded anions, 1.65 eV higher; the same site from the undistorted crystal, 1.78 eV higher.", "Our separate study of its charges, by VASP in the same functional, gave the neutral vacancy 6.42 eV against its element. So a lower form may have been missed here, though that study's supercell and single k-point may account for a few tenths of an eV."]}, "run_times": {"this_property": ["The learned potential PET-OMat, relaxations of a supercell with a vacancy (83 atoms, 1 defect position): 61 s on 16 vCPUs (AMD EPYC).", "Our DFT code, r²SCAN relaxation in a fixed cell, 10 runs (9 k-points): from 46 s (84 atoms, 5 steps) to 2.7 min (83 atoms, 22 steps) on 16 vCPUs (AMD EPYC), summing to 17 min.", "Our DFT code, r²SCAN single point, 18 runs (83 atoms): from 35 s (9 k-points) to 88 s (9 k-points, spin-polarised) on 16 vCPUs (AMD EPYC), summing to 18 min.", "Our DFT code, r²SCAN single point, 2 runs (14 atoms): 6 s (54 k-points) and 9 s (162 k-points) on 4 vCPUs (AMD EPYC).", "Together these used 9.8 vCPU-hours.", "Its runs, timed or not, include those on the perfect crystal, but not any shared ones behind its element's energy."]}}